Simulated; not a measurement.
{"formula": "YHfIrO6", "space_group": "P-31c", "property": "band gap", "method": {"name": "HSE06, without phonons or spin–orbit coupling", "program": "dft", "known_error": "In our one test on a magnet of a 4d or 5d metal HSE06's gap was about 2 eV wider than the measured one, and in 44 magnetic insulators of 3d metals it missed by 0.7 eV on average."}, "notes": ["HSE06's band edges were sought on its k-mesh, at points where the ground state's bands lie at or near their edges, and where its own levels pointed to a narrower gap. So a place that symmetry doesn't fix is usually taken from those bands, and is only rough.", "Spin–orbit coupling, which is left out, may change this gap.", "An atomic sphere holds only a third to three quarters of a 4d or 5d ion's spin.", "Coordinates of k are in the reciprocal axes of the conventional cell.", "The remaining notes are on the crystal's structure and ground state.", "The magnetic orders were compared without spin–orbit coupling, which is strong on Ir, and can change which is lowest.", "r²SCAN can choose the wrong magnetic order, or give one to a crystal that really has none."], "caution": "Some of these results are doubtful; see the notes after them.", "values": {"band_gap_eV": 1.5, "gap_type": "indirect, but nearly direct", "valence_top_at": "near k = (0.52, −0.26, 0.41)", "conduction_bottom_at": "Γ", "least_direct_gap_eV": 1.53, "least_direct_gap_at": "near k = (0.46, −0.23, 0.45)", "band_gap_with_spin_orbit_eV": null, "sizes_of_the_largest_moments_within_atomic_spheres_μB": {"Ir": 0.91, "O": 0.17}}, "structure": {"cell": {"a": 5.251, "c": 9.773}, "sites": [["Y", "2b", 0, 0, 0], ["Hf", "2c", "1/3", "2/3", 0.25], ["Ir", "2d", "2/3", "1/3", 0.25], ["O", "12i", 0.0161, 0.3604, 0.6375]], "relaxed_in": "r²SCAN", "starting_structure": "a calculated one from the Alexandria database"}, "ground_state": {"method": "r²SCAN", "program": "dft", "energy_above_hull_meV_per_atom": 95, "band_gap_eV": 0.29, "band_gap_with_spin_orbit_eV": 0.24, "magnetic_order": "antiferromagnetic"}, "notes_on_the_results": {"notes": ["HSE06 can hold up moments and open a false gap in a compound of a 4d or 5d metal that is really a metal, as many ruthenates and molybdates are.", "HSE06 with spin–orbit coupling isn't set up here for magnets. The change that the coupling makes in r²SCAN would leave a gap of 1.45 eV, but what it does to this partly filled shell there needn't hold in HSE06.", "The remaining notes are on the crystal's structure and ground state.", "A distortion to a lower symmetry strains the crystal by up to 0.7% and shifts atoms by up to 0.06 Å, which is averaged out in the structure that is given.", "By the formula's charges, its Ir has four 5d electrons, and in an octahedron spin–orbit coupling usually leaves such an ion with no moment (J = 0). So the real crystal may well have no moments on Ir, and no order of them. In our tests K₂OsBr₆ and Ba₂YIrO₆ kept their moments even with the coupling, though both are really non-magnetic (Warzanowski et al., doi:10.1103/PhysRevB.108.125120, 2023; and Hammerath et al., arXiv:1707.06027, 2017)."]}, "run_times": {"this_property": ["HSE06 single point with band energies, 2 runs (18 atoms, 32 k-points, spin-polarised): 91 s (bands at 5 k-points) and 2.0 min (bands at 16 k-points) on 16 vCPUs (AMD EPYC)."]}}